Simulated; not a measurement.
{"formula": "Mo3Fe", "space_group": "Cmmm", "property": "orbital make-up of the electronic states", "method": {"name": "r²SCAN, with Löwdin's projections of the states", "program": "our DFT code", "known_error": "In our tests on 61 crystals, our DFT code and VASP agreed within 0.05 eV on a centre and 1 point on a share nine times in ten, but another choice of orbitals often changes a share by 10 to 60% of itself, and typically moves a centre by 0.1 eV, or by 0.3 for an early metal's d and 0.7 for a metal's p."}, "notes": ["Our DFT code projects the states on free atoms' orbitals, made orthogonal by Löwdin's method, and our own script averages over energy, so counts and shares are approximate.", "A shell's centre is the mean energy of the middle 80% of its filled states, over all its element's atoms, and its marks are the means around their 10% and 90% points. Its count includes its share of the bonds, so a formally empty shell has one too.", "Energies are from the Fermi level, and states are counted down to −12 eV, or −17 for Mo 4d. A shell may have gaps between its marks, so its centre is a mean and needn't be a level. Weight in a distant band can pull a mark far out, and the centre too.", "Densities of states are of both spins, and are converged to about 5%, except beside narrow peaks and in dips. Those at the Fermi level are averaged over about 0.1 eV, so beside a steep edge they take in its tail.", "The rest of the states lies in shells that aren't named, such as most elements' outer s, or in no orbital, as between the atoms. Most metals' empty p shells aren't projected on, so their neighbours' counts and shares take in part of that weight.", "The remaining notes are on the crystal's structure and ground state.", "r²SCAN puts the magnetic metals Cr, Fe and Co too low in energy beside many of their compounds, so one that has been made can seem unstable, most of all where that element is among its competing phases.", "r²SCAN can give a metal moments that are too large, or that the real one lacks, and can choose the wrong order."], "values": {"filled_shells": {"Mo 4d": {"electrons_per_atom": 5.2, "centre_eV": -2.91, "lower_mark_eV": -4.8, "upper_mark_eV": -0.9}, "Fe 3d": {"electrons_per_atom": 6.6, "centre_eV": -2.81, "lower_mark_eV": -4.6, "upper_mark_eV": -0.9}}, "states_at_the_fermi_level_per_eV_per_atom": 0.56, "mean_states_per_eV_per_atom_in_ranges_from_the_fermi_level": {"−1.5 to 0 eV": 0.8, "−0.3 to 0 eV": 0.58, "0 to 0.3 eV": 0.56, "0 to 1.5 eV": 0.88}, "shares_at_the_fermi_level_percent": {"Mo 4d": 66, "Fe 3d": 20, "the rest": 14}, "states_at_the_fermi_level_per_eV_per_atom_of_its_element": {"Mo 4d": 0.49, "Fe 3d": 0.45}}, "structure": {"cell": {"a": 3.147, "b": 4.322, "c": 8.681}, "sites": [["Mo", "2a", 0, 0, 0], ["Mo", "4l", 0, 0.5, 0.2594], ["Fe", "2d", 0, 0, 0.5]], "relaxed_in": "r²SCAN", "starting_structure": "a calculated one from the Alexandria database"}, "ground_state": {"method": "r²SCAN", "program": "our DFT code", "energy_above_hull_meV_per_atom": 83, "magnetic_order": "antiferromagnetic"}, "notes_on_the_results": {"notes": ["Within 1.5 eV of the Fermi level the density of states, per eV and atom and averaged over about 0.1 eV, is highest (1.30) at the lower end of that range. Within 1.5 eV of the Fermi level it is lowest (0.56) at +0.10 eV."]}, "run_times": {"this_property": ["Our DFT code, r²SCAN single point with density of states (8 atoms, 588 k-points, 2,704-point k-mesh for the density of states, spin-polarised): 29 s on 16 vCPUs (AMD EPYC)."]}}